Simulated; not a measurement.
{"formula": "Ta4Cr3", "space_group": "P6/mmm", "property": "magnetic ground state among collinear orders", "method": {"name": "r²SCAN", "program": "dft", "known_error": "On metals of V to Ni other than oxides and halides in our tests, it told rightly whether a magnet has a net moment or is an antiferromagnet in 82 of 96, made strong magnets' net moments 14% too large on average, and gave moments to 13 of 22 that have no magnetic order. Its competing phases and elements may have used one too. Put on one zero, their energies agreed within 0.13 meV per atom in nine of ten, but about one magnetic run in fifty ended in another state."}, "notes": ["The moments are spins alone, and a site's is that within a sphere whose radius is about 0.4 of its atom's shortest bond.", "The values with spin–orbit coupling rest on a further run, with no atom moved and the spins started along c. All the others leave it out.", "The polarisation is averaged over about 0.1 eV.", "Moments that are too large can reverse the polarisation's sign, as they do in iron.", "r²SCAN puts the magnetic metals Cr, Fe and Co too low in energy beside many of their compounds, so one that has been made can seem unstable, most of all where that element is among its competing phases.", "In our tests r²SCAN made most magnetic metals' net moments too large, a few by over half. A weak moment can be several times too large, and even a large one may not be real."], "caution": "Some of these results are doubtful; see the notes after them.", "structure": {"cell": {"a": 4.893, "c": 5.215}, "sites": [["Ta", "2c", "1/3", "2/3", 0], ["Ta", "2e", 0, 0, 0.2477], ["Cr", "3g", 0.5, 0, 0.5]], "relaxed_in": "r²SCAN", "starting_structure": "a calculated one from the Alexandria database"}, "values": {"magnetic_order": "ferrimagnetic", "kind_of_order_is_decided_in_this_method": false, "net_moment_μB_per_formula_unit": 0.24, "magnetisation_T": 0.026, "site_moments_μB": {"Cr": [0.72, -1.19]}, "spin_polarisation_at_fermi_level_percent": 5, "with_spin_orbit": {"sizes_of_spin_moments_μB": {"Cr": {"from": 0.64, "to": 1.1}}, "net_spin_moment_μB_per_formula_unit": 0.17}, "without_it_on_the_same_k_points": {"sizes_of_spin_moments_μB": {"Cr": {"from": 0.64, "to": 1.1}}, "net_spin_moment_μB_per_formula_unit": 0.15}, "list_of_orders": [{"order": "spins opposed in 2/3 of the Cr–Cr pairs at 2.43 Å and all at 5.24 Å (0.3 μB on Cr)", "energy_meV_per_magnetic_atom": -0.2}, {"order": "the ground state's order (spins opposed in 2/3 of the Cr–Cr pairs at 2.43 Å and none at 5.24 Å)", "energy_meV_per_magnetic_atom": -0.1}, {"order": "no moments", "energy_meV_per_magnetic_atom": 0}]}, "ground_state": {"method": "r²SCAN", "program": "dft", "energy_above_hull_meV_per_atom": 71}, "notes_on_the_results": {"notes": ["Another order lies about as low in the rougher runs, and the net moment is small, so the kind of order isn't decided.", "By their coarse meshes of k-points, the list's energies can be several meV off.", "Spins are opposed in 2/3 of the Cr–Cr pairs at 2.45 Å.", "This is the lowest state found from 15 collinear starts. The list's distances and energies, per Cr, are from rougher runs with fewer k-points, on the structure relaxed from parallel spins. With the two compared states relaxed and with the full k-points, this state lies 4.3 meV per Cr below the state without moments. The order that is lowest in the list ends 3.8 meV per Cr above this one."]}}